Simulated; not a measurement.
{"formula": "Ca4PrO(BO3)3", "space_group": "Cm", "property": "permittivity and refractive index", "units": {}, "notes": ["The starting structure is a measured one from the Crystallography Open Database, with 18 atoms in the primitive cell.", "Our PAW files hold the 4f electrons of Pr in the core, as those of a trivalent ion, so its 4f moments and levels are left out unless a method treats that shell by name.", "A method without structure_from relaxed the crystal itself. Its time sums all of its runs on this crystal, with any search of magnetic orders. A method with structure_from starts from that ground state, whose runs its time leaves out, and so does one with relaxed_again_from, which then relaxes the crystal by its own method. Runs on elements and free atoms, which many crystals share, are mostly left out too. Machines differ, so like runs' times can differ severalfold. K-points are counted before symmetry."], "notes_on_several_methods": [{"methods": ["B3LYP", "HSE06", "HSE06+D3", "HSEsol", "PBE0", "r²SCAN0", "r²SCANh"], "note": "The force constants come from a coarser k-mesh than usual, and are corrected by the change that r²SCAN shows between the two."}], "caution": "Some of these results are doubtful; see the notes after them.", "calculated": {"the local density approximation": [{"method": "LDA", "program": "our DFT code", "structure_from": "LDA", "calculation": "the dielectric response", "qualified_as": {"refractive index": "of the electrons alone, at long wavelengths", "birefringence": "of the electrons alone, at long wavelengths; in size"}, "caution": "Some of these results are doubtful; see the notes after them.", "values": {"electronic permittivity": 3.32, "refractive index": 1.82, "birefringence": 0.0387}, "details": {"electronic permittivity": "a mean over directions, with 3.35 along a, 3.35 across it in the plane of a and b, and 3.26 normal to that of the calculated Cm cell", "refractive index": "a mean over directions, with 1.83 along a, 1.83 across it in the plane of a and b, and 1.81 normal to that of the calculated Cm cell"}, "vCPU_hours": 0.73, "longest_run": "Our DFT code, LDA DFPT Γ-point phonons, permittivity and Born charges with their ground state (18 atoms, 48 k-points): 2.7 min on 16 vCPUs (AMD EPYC)", "notes_on_the_results": {"notes": ["A vibration at Γ is imaginary, at 40i cm⁻¹, so in LDA the crystal would distort, unless zero-point motion or heat holds it."]}}], "GGAs": [{"method": "BLYP", "program": "our DFT code", "structure_from": "BLYP", "calculation": "the dielectric response", "qualified_as": {"refractive index": "of the electrons alone, at long wavelengths", "birefringence": "of the electrons alone, at long wavelengths; in size"}, "caution": "Some of these results are doubtful; see the notes after them.", "values": {"electronic permittivity": 3.14, "refractive index": 1.77, "birefringence": 0.0399}, "details": {"electronic permittivity": "a mean over directions, with 3.16 along a, 3.18 across it in the plane of a and b, and 3.08 normal to that of the calculated Cm cell", "refractive index": "a mean over directions, with 1.78 along a, 1.78 across it in the plane of a and b, and 1.76 normal to that of the calculated Cm cell"}, "vCPU_hours": 1.4, "longest_run": "Our DFT code, BLYP DFPT Γ-point phonons, permittivity and Born charges with their ground state (18 atoms, 40 k-points, 80-point k-mesh for the field's response in a reduced basis, 320-point k-mesh for the sum of the electric susceptibility): 5.2 min on 16 vCPUs (AMD EPYC)", "notes_on_the_results": {"notes": ["The static permittivity is too unsure to count as a result. A polar vibration, at 11 cm⁻¹, is too near zero to tell whether the crystal would distort, since for such a vibration a real frequency under 26 cm⁻¹ can't be told from an imaginary one."]}}, {"method": "PBE", "program": "our DFT code", "structure_from": "PBE", "calculation": "the dielectric response", "qualified_as": {"refractive index": "of the electrons alone, at long wavelengths", "birefringence": "of the electrons alone, at long wavelengths; in size"}, "caution": "Some of these results are doubtful; see the notes after them.", "values": {"electronic permittivity": 3.21, "refractive index": 1.79, "birefringence": 0.0393}, "details": {"electronic permittivity": "a mean over directions, with 3.24 along a, 3.25 across it in the plane of a and b, and 3.15 normal to that of the calculated Cm cell", "refractive index": "a mean over directions, with 1.8 along a, 1.8 across it in the plane of a and b, and 1.78 normal to that of the calculated Cm cell"}, "vCPU_hours": 0.69, "longest_run": "Our DFT code, PBE DFPT Γ-point phonons, permittivity and Born charges with their ground state (18 atoms, 48 k-points): 2.6 min on 16 vCPUs (AMD EPYC)"}, {"method": "PBEsol", "program": "our DFT code", "structure_from": "PBEsol", "calculation": "the dielectric response", "qualified_as": {"refractive index": "of the electrons alone, at long wavelengths", "birefringence": "of the electrons alone, at long wavelengths; in size"}, "caution": "Some of these results are doubtful; see the notes after them.", "values": {"electronic permittivity": 3.29, "refractive index": 1.81, "birefringence": 0.0384}, "details": {"electronic permittivity": "a mean over directions, with 3.32 along a, 3.32 across it in the plane of a and b, and 3.23 normal to that of the calculated Cm cell", "refractive index": "a mean over directions, with 1.82 along a, 1.82 across it in the plane of a and b, and 1.8 normal to that of the calculated Cm cell"}, "vCPU_hours": 0.84, "longest_run": "Our DFT code, PBEsol DFPT Γ-point phonons, permittivity and Born charges with their ground state (18 atoms, 48 k-points): 3.2 min on 16 vCPUs (AMD EPYC)", "notes_on_the_results": {"notes": ["A vibration at Γ is imaginary, at 34i cm⁻¹, so in PBEsol the crystal would distort, unless zero-point motion or heat holds it."]}}, {"method": "revPBE", "program": "our DFT code", "structure_from": "revPBE", "calculation": "the dielectric response", "qualified_as": {"refractive index": "of the electrons alone, at long wavelengths", "birefringence": "of the electrons alone, at long wavelengths; in size"}, "caution": "Some of these results are doubtful; see the notes after them.", "values": {"electronic permittivity": 3.17, "refractive index": 1.78, "birefringence": 0.04}, "details": {"electronic permittivity": "a mean over directions, with 3.19 along a, 3.2 across it in the plane of a and b, and 3.11 normal to that of the calculated Cm cell", "refractive index": "a mean over directions, with 1.79 along a, 1.79 across it in the plane of a and b, and 1.76 normal to that of the calculated Cm cell"}, "vCPU_hours": 1.6, "longest_run": "Our DFT code, revPBE DFPT Γ-point phonons, permittivity and Born charges with their ground state (18 atoms, 40 k-points, 80-point k-mesh for the field's response in a reduced basis, 320-point k-mesh for the sum of the electric susceptibility): 6.1 min on 16 vCPUs (AMD EPYC)", "notes_on_the_results": {"notes": ["The static permittivity is too unsure to count as a result. A polar vibration, at 15i cm⁻¹, is too near zero to tell whether the crystal would distort, since for such a vibration a real frequency under 26 cm⁻¹ can't be told from an imaginary one."]}}, {"method": "RPBE", "program": "our DFT code", "structure_from": "RPBE", "calculation": "the dielectric response", "qualified_as": {"refractive index": "of the electrons alone, at long wavelengths", "birefringence": "of the electrons alone, at long wavelengths; in size"}, "caution": "Some of these results are doubtful; see the notes after them.", "values": {"electronic permittivity": 3.15, "refractive index": 1.78, "birefringence": 0.0403}, "details": {"electronic permittivity": "a mean over directions, with 3.17 along a, 3.19 across it in the plane of a and b, and 3.09 normal to that of the calculated Cm cell", "refractive index": "a mean over directions, with 1.78 along a, 1.79 across it in the plane of a and b, and 1.76 normal to that of the calculated Cm cell"}, "vCPU_hours": 0.73, "longest_run": "Our DFT code, RPBE DFPT Γ-point phonons, permittivity and Born charges with their ground state (18 atoms, 40 k-points, 80-point k-mesh for the field's response in a reduced basis, 320-point k-mesh for the sum of the electric susceptibility): 2.8 min on 16 vCPUs (AMD EPYC)", "notes_on_the_results": {"notes": ["The static permittivity is too unsure to count as a result. A polar vibration, at 10i cm⁻¹, is too near zero to tell whether the crystal would distort, since for such a vibration a real frequency under 26 cm⁻¹ can't be told from an imaginary one."]}}], "GGAs with dispersion forces": [{"method": "PBE+D3", "program": "our DFT code", "structure_from": "PBE+D3", "calculation": "the dielectric response", "qualified_as": {"refractive index": "of the electrons alone, at long wavelengths", "birefringence": "of the electrons alone, at long wavelengths; in size"}, "caution": "Some of these results are doubtful; see the notes after them.", "values": {"electronic permittivity": 3.23, "refractive index": 1.8, "birefringence": 0.0396}, "details": {"electronic permittivity": "a mean over directions, with 3.26 along a, 3.26 across it in the plane of a and b, and 3.17 normal to that of the calculated Cm cell", "refractive index": "a mean over directions, with 1.81 along a, 1.81 across it in the plane of a and b, and 1.78 normal to that of the calculated Cm cell"}, "vCPU_hours": 0.57, "longest_run": "Our DFT code, PBE+D3 DFPT Γ-point phonons, permittivity and Born charges with their ground state (18 atoms, 48 k-points): 2.1 min on 16 vCPUs (AMD EPYC)", "notes_on_the_results": {"notes": ["The static permittivity is too unsure to count as a result. A polar vibration, at 24i cm⁻¹, is too near zero to tell whether the crystal would distort, since for such a vibration a real frequency under 26 cm⁻¹ can't be told from an imaginary one."]}}, {"method": "revPBE+D3", "program": "our DFT code", "structure_from": "revPBE+D3", "calculation": "the dielectric response", "qualified_as": {"refractive index": "of the electrons alone, at long wavelengths", "birefringence": "of the electrons alone, at long wavelengths; in size"}, "caution": "Some of these results are doubtful; see the notes after them.", "values": {"electronic permittivity": 3.21, "refractive index": 1.79, "birefringence": 0.0404}, "details": {"electronic permittivity": "a mean over directions, with 3.24 along a, 3.23 across it in the plane of a and b, and 3.15 normal to that of the calculated Cm cell", "refractive index": "a mean over directions, with 1.8 along a, 1.8 across it in the plane of a and b, and 1.77 normal to that of the calculated Cm cell"}, "vCPU_hours": 0.7, "longest_run": "Our DFT code, revPBE+D3 DFPT Γ-point phonons, permittivity and Born charges with their ground state (18 atoms, 48 k-points): 2.6 min on 16 vCPUs (AMD EPYC)", "notes_on_the_results": {"notes": ["The static permittivity is too unsure to count as a result. A polar vibration, at 18i cm⁻¹, is too near zero to tell whether the crystal would distort, since for such a vibration a real frequency under 26 cm⁻¹ can't be told from an imaginary one."]}}], "meta-GGAs": [{"method": "r²SCAN", "program": "our DFT code", "structure_from": "r²SCAN", "calculation": "the dielectric response", "qualified_as": {"refractive index": "of the electrons alone, at long wavelengths", "birefringence": "of the electrons alone, at long wavelengths; in size"}, "values": {"electronic permittivity": 3.05, "refractive index": 1.75, "birefringence": 0.0325}, "details": {"electronic permittivity": "a mean over directions, with 3.07 along a, 3.07 across it in the plane of a and b, and 3.01 normal to that of the calculated Cm cell", "refractive index": "a mean over directions, with 1.75 along a, 1.75 across it in the plane of a and b, and 1.73 normal to that of the calculated Cm cell"}, "vCPU_hours": 1.7, "longest_run": "Our DFT code, r²SCAN DFPT Γ-point phonons, permittivity and Born charges with their ground state (18 atoms, 48 k-points): 6.5 min on 16 vCPUs (AMD EPYC)"}, {"method": "r²SCAN", "program": "VASP 6.6.1", "structure_from": "r²SCAN", "calculation": "the dielectric response", "qualified_as": {"refractive index": "of the electrons alone, at long wavelengths", "birefringence": "of the electrons alone, at long wavelengths; in size"}, "notes": ["VASP calculated the response to a field from finite fields, and the vibrations at Γ from displacements in r²SCAN, for the crystal as our DFT code relaxed it."], "caution": "Some of these results are doubtful; see the notes after them.", "values": {"electronic permittivity": 3.05, "refractive index": 1.75, "birefringence": 0.0327}, "details": {"electronic permittivity": "a mean over directions, with 3.07 along a, 3.07 across it in the plane of a and b, and 3 normal to that of the calculated Cm cell", "refractive index": "a mean over directions, with 1.75 along a, 1.75 across it in the plane of a and b, and 1.73 normal to that of the calculated Cm cell"}, "notes_on_the_results": {"notes": ["The static permittivity is too unsure to count as a result. A polar vibration, at 17i cm⁻¹, is too near zero to tell whether the crystal would distort, since for such a vibration a real frequency under 26 cm⁻¹ can't be told from an imaginary one."]}}, {"method": "r²SCAN", "program": "our DFT code", "structure_from": "r²SCAN+rVV10", "calculation": "the dielectric response", "qualified_as": {"refractive index": "of the electrons alone, at long wavelengths", "birefringence": "of the electrons alone, at long wavelengths; in size"}, "values": {"electronic permittivity": 3.06, "refractive index": 1.75, "birefringence": 0.0328}, "details": {"electronic permittivity": "a mean over directions, with 3.09 along a, 3.08 across it in the plane of a and b, and 3.02 normal to that of the calculated Cm cell", "refractive index": "a mean over directions, with 1.76 along a, 1.75 across it in the plane of a and b, and 1.74 normal to that of the calculated Cm cell"}, "vCPU_hours": 12, "longest_run": "Our DFT code, r²SCAN+rVV10 finite-difference Γ-point phonons with their ground state (18 atoms, 48 k-points): 45 min on 16 vCPUs (AMD EPYC)"}, {"method": "r²SCAN", "program": "our DFT code", "structure_from": "r²SCAN+D4", "calculation": "the dielectric response", "qualified_as": {"refractive index": "of the electrons alone, at long wavelengths", "birefringence": "of the electrons alone, at long wavelengths; in size"}, "values": {"electronic permittivity": 3.06, "refractive index": 1.75, "birefringence": 0.0324}, "details": {"electronic permittivity": "a mean over directions, with 3.08 along a, 3.08 across it in the plane of a and b, and 3.01 normal to that of the calculated Cm cell", "refractive index": "a mean over directions, with 1.76 along a, 1.75 across it in the plane of a and b, and 1.74 normal to that of the calculated Cm cell"}, "vCPU_hours": 2.1, "longest_run": "Our DFT code, r²SCAN+D4 finite-difference Γ-point phonons with their ground state (18 atoms, 48 k-points): 7.0 min on 16 vCPUs (AMD EPYC)"}, {"method": "r²SCAN+D3", "program": "our DFT code", "structure_from": "r²SCAN+D3", "calculation": "the dielectric response", "qualified_as": {"refractive index": "of the electrons alone, at long wavelengths", "birefringence": "of the electrons alone, at long wavelengths; in size"}, "caution": "Some of these results are doubtful; see the notes after them.", "values": {"electronic permittivity": 3.06, "refractive index": 1.75, "birefringence": 0.0327}, "details": {"electronic permittivity": "a mean over directions, with 3.08 along a, 3.08 across it in the plane of a and b, and 3.02 normal to that of the calculated Cm cell", "refractive index": "a mean over directions, with 1.76 along a, 1.75 across it in the plane of a and b, and 1.74 normal to that of the calculated Cm cell"}, "vCPU_hours": 1.6, "longest_run": "Our DFT code, r²SCAN+D3 DFPT Γ-point phonons, permittivity and Born charges with their ground state (18 atoms, 48 k-points): 5.9 min on 16 vCPUs (AMD EPYC)", "notes_on_the_results": {"notes": ["The static permittivity is too unsure to count as a result. A polar vibration, at 23i cm⁻¹, is too near zero to tell whether the crystal would distort, since for such a vibration a real frequency under 26 cm⁻¹ can't be told from an imaginary one."]}}], "hybrid functionals": [{"method": "B3LYP", "program": "our DFT code", "structure_from": "B3LYP", "calculation": "the dielectric response", "qualified_as": {"refractive index": "of the electrons alone, at long wavelengths", "birefringence": "of the electrons alone, at long wavelengths; in size"}, "caution": "Some of these results are doubtful; see the notes after them.", "values": {"electronic permittivity": 2.89, "refractive index": 1.7, "birefringence": 0.0333}, "details": {"electronic permittivity": "a mean over directions, with 2.91 along a, 2.91 across it in the plane of a and b, and 2.84 normal to that of the calculated Cm cell", "refractive index": "a mean over directions, with 1.71 along a, 1.71 across it in the plane of a and b, and 1.68 normal to that of the calculated Cm cell"}, "vCPU_hours": 14, "longest_run": "Our DFT code, B3LYP DFPT Γ-point phonons with their ground state (18 atoms, 20 k-points): 39 min on 16 vCPUs (AMD EPYC)", "notes_on_the_results": {"notes": ["The static permittivity is too unsure to count as a result. A polar vibration, at 5 cm⁻¹, is too near zero to tell whether the crystal would distort, since for such a vibration a real frequency under 26 cm⁻¹ can't be told from an imaginary one."]}}, {"method": "HSE06", "program": "our DFT code", "structure_from": "HSE06", "calculation": "the dielectric response", "qualified_as": {"refractive index": "of the electrons alone, at long wavelengths", "birefringence": "of the electrons alone, at long wavelengths; in size"}, "caution": "Some of these results are doubtful; see the notes after them.", "values": {"electronic permittivity": 2.9, "refractive index": 1.7, "birefringence": 0.0323}, "details": {"electronic permittivity": "a mean over directions, with 2.92 along a, 2.92 across it in the plane of a and b, and 2.86 normal to that of the calculated Cm cell", "refractive index": "a mean over directions, with 1.71 along a, 1.71 across it in the plane of a and b, and 1.69 normal to that of the calculated Cm cell"}, "vCPU_hours": 24, "longest_run": "Our DFT code, HSE06 DFPT Γ-point phonons with their ground state (18 atoms, 20 k-points): 80 min on 16 vCPUs (AMD EPYC)"}, {"method": "HSE06+D3", "program": "our DFT code", "structure_from": "HSE06+D3", "calculation": "the dielectric response", "qualified_as": {"refractive index": "of the electrons alone, at long wavelengths", "birefringence": "of the electrons alone, at long wavelengths; in size"}, "caution": "Some of these results are doubtful; see the notes after them.", "values": {"electronic permittivity": 2.93, "refractive index": 1.71, "birefringence": 0.0328}, "details": {"electronic permittivity": "a mean over directions, with 2.95 along a, 2.94 across it in the plane of a and b, and 2.88 normal to that of the calculated Cm cell", "refractive index": "a mean over directions, with 1.72 along a, 1.72 across it in the plane of a and b, and 1.7 normal to that of the calculated Cm cell"}, "vCPU_hours": 9.2, "longest_run": "Our DFT code, HSE06+D3 DFPT Γ-point phonons with their ground state (18 atoms, 20 k-points): 22 min on 16 vCPUs (AMD EPYC)", "notes_on_the_results": {"notes": ["A vibration at Γ is imaginary, at 26i cm⁻¹, so in HSE06+D3 the crystal would distort, unless zero-point motion or heat holds it."]}}, {"method": "HSEsol", "program": "our DFT code", "structure_from": "HSEsol", "calculation": "the dielectric response", "qualified_as": {"refractive index": "of the electrons alone, at long wavelengths", "birefringence": "of the electrons alone, at long wavelengths; in size"}, "caution": "Some of these results are doubtful; see the notes after them.", "values": {"electronic permittivity": 2.95, "refractive index": 1.72, "birefringence": 0.0319}, "details": {"electronic permittivity": "a mean over directions, with 2.97 along a, 2.97 across it in the plane of a and b, and 2.9 normal to that of the calculated Cm cell", "refractive index": "a mean over directions, with 1.72 along a, 1.72 across it in the plane of a and b, and 1.7 normal to that of the calculated Cm cell"}, "vCPU_hours": 8.9, "longest_run": "Our DFT code, HSEsol DFPT Γ-point phonons with their ground state (18 atoms, 20 k-points): 22 min on 16 vCPUs (AMD EPYC)", "notes_on_the_results": {"notes": ["A vibration at Γ is imaginary, at 32i cm⁻¹, so in HSEsol the crystal would distort, unless zero-point motion or heat holds it."]}}, {"method": "PBE0", "program": "our DFT code", "structure_from": "PBE0", "calculation": "the dielectric response", "qualified_as": {"refractive index": "of the electrons alone, at long wavelengths", "birefringence": "of the electrons alone, at long wavelengths; in size"}, "caution": "Some of these results are doubtful; see the notes after them.", "values": {"electronic permittivity": 2.9, "refractive index": 1.7, "birefringence": 0.032}, "details": {"electronic permittivity": "a mean over directions, with 2.92 along a, 2.92 across it in the plane of a and b, and 2.85 normal to that of the calculated Cm cell", "refractive index": "a mean over directions, with 1.71 along a, 1.71 across it in the plane of a and b, and 1.69 normal to that of the calculated Cm cell"}, "vCPU_hours": 10, "longest_run": "Our DFT code, PBE0 DFPT Γ-point phonons with their ground state (18 atoms, 20 k-points): 22 min on 16 vCPUs (AMD EPYC)", "notes_on_the_results": {"notes": ["The static permittivity is too unsure to count as a result. A polar vibration, at 23i cm⁻¹, is too near zero to tell whether the crystal would distort, since for such a vibration a real frequency under 26 cm⁻¹ can't be told from an imaginary one."]}}, {"method": "r²SCAN0", "program": "our DFT code", "structure_from": "r²SCAN0", "calculation": "the dielectric response", "qualified_as": {"refractive index": "of the electrons alone, at long wavelengths", "birefringence": "of the electrons alone, at long wavelengths; in size"}, "caution": "Some of these results are doubtful; see the notes after them.", "values": {"electronic permittivity": 2.82, "refractive index": 1.68, "birefringence": 0.0284}, "details": {"electronic permittivity": "a mean over directions, with 2.84 along a, 2.84 across it in the plane of a and b, and 2.79 normal to that of the calculated Cm cell", "refractive index": "a mean over directions, with 1.69 along a, 1.68 across it in the plane of a and b, and 1.67 normal to that of the calculated Cm cell"}, "vCPU_hours": 12, "longest_run": "Our DFT code, r²SCAN0 DFPT Γ-point phonons with their ground state (18 atoms, 20 k-points): 36 min on 16 vCPUs (AMD EPYC)", "notes_on_the_results": {"notes": ["The static permittivity is too unsure to count as a result. A polar vibration, at 21i cm⁻¹, is too near zero to tell whether the crystal would distort, since for such a vibration a real frequency under 26 cm⁻¹ can't be told from an imaginary one."]}}, {"method": "r²SCANh", "program": "our DFT code", "structure_from": "r²SCANh", "calculation": "the dielectric response", "qualified_as": {"refractive index": "of the electrons alone, at long wavelengths", "birefringence": "of the electrons alone, at long wavelengths; in size"}, "caution": "Some of these results are doubtful; see the notes after them.", "values": {"electronic permittivity": 2.94, "refractive index": 1.71, "birefringence": 0.03}, "details": {"electronic permittivity": "a mean over directions, with 2.96 along a, 2.96 across it in the plane of a and b, and 2.9 normal to that of the calculated Cm cell", "refractive index": "a mean over directions, with 1.72 along a, 1.72 across it in the plane of a and b, and 1.7 normal to that of the calculated Cm cell"}, "vCPU_hours": 16, "longest_run": "Our DFT code, r²SCANh DFPT Γ-point phonons with their ground state (18 atoms, 20 k-points): 43 min on 16 vCPUs (AMD EPYC)"}]}, "notes_on_the_results": {"notes_on_several_methods": [{"methods": ["LDA", "PBEsol", "HSE06+D3", "HSEsol"], "note": "The static permittivity is too unsure to count as a result."}, {"methods": ["PBE", "r²SCAN in our DFT code, on the structure from r²SCAN", "r²SCAN in our DFT code, on the structure from r²SCAN+rVV10", "r²SCAN in our DFT code, on the structure from r²SCAN+D4", "HSE06", "r²SCANh"], "note": "The static permittivity is too unsure to count as a result. A polar vibration, at 22i cm⁻¹, is too near zero to tell whether the crystal would distort, since for such a vibration a real frequency under 26 cm⁻¹ can't be told from an imaginary one."}]}}